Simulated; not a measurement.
{"formula": "Li2Cu2PuSe4", "space_group": "C2/m", "property": "magnetic ground state among collinear orders", "method": {"name": "r²SCAN", "program": "dft", "known_error": "On compounds of Ce, Yb and the actinides in our tests, it told rightly whether a magnet has a net moment or is an antiferromagnet in 29 of 41, and gave moments to 30 of 43 that have no magnetic order."}, "notes": ["The moments are spins alone, and a site's is that within a sphere whose radius is about 0.4 of its atom's shortest bond.", "A label such as Se1 counts that element's sites, in the structure's order.", "The values with spin–orbit coupling rest on a further run, with no atom moved and the spins started along c. All the others leave it out. A small change in an actinide's spin doesn't show that the coupling matters little.", "A partly filled 5f shell has several states in r²SCAN, and a calculation can end in one that is up to 0.1 eV per atom above the lowest, with another gap and another ranking of the magnetic orders.", "The moments on plutonium are the spins alone, without the orbital moment, which opposes the spin and is usually as large or larger. The real moments on plutonium, and their order, may be quite different, or they may vanish. With five 5f electrons plutonium's real moment is about 1 μB at most, and with six it is zero, so a larger spin here doesn't mean a larger real moment.", "r²SCAN puts the filled 5f levels of plutonium too high and the empty ones too low, which can close a gap.", "The ground state's two gaps alone don't show whether spin–orbit coupling has inverted the bands.", "r²SCAN can give a metal moments that are too large, or that the real one lacks, and can choose the wrong order."], "caution": "Some of these results are doubtful; see the notes after them.", "values": {"magnetic_order": "antiferromagnetic", "kind_of_order_is_decided_in_this_method": true, "net_moment_μB_per_formula_unit": 0.0, "site_moments_μB": {"Cu": [0.05, -0.05], "Pu": [4.35, -4.35], "Se1": [0.04, -0.04], "Se2": [0.07, -0.07]}, "with_spin_orbit": {"sizes_of_spin_moments_μB": {"Pu": 4.13}}, "without_it_on_the_same_k_points": {"sizes_of_spin_moments_μB": {"Pu": 4.35}}, "list_of_orders": [{"order": "the ground state's order (spins opposed in none of the Pu–Pu pairs at 3.92 Å, all at 7.53 Å and none at 7.61 Å)", "energy_meV_per_magnetic_atom": -6.6}, {"order": "spins opposed in none of the Pu–Pu pairs at 3.92 Å, all at 7.53 Å and half at 7.61 Å", "energy_meV_per_magnetic_atom": -6.2}, {"order": "spins opposed in none of the Pu–Pu pairs at 3.92 Å, all at 7.53 Å and all at 7.61 Å", "energy_meV_per_magnetic_atom": -5.5}, {"order": "parallel spins", "energy_meV_per_magnetic_atom": 0}, {"order": "spins opposed in all of the Pu–Pu pairs at 3.92 Å, half at 7.53 Å and half at 7.61 Å", "energy_meV_per_magnetic_atom": 47}]}, "structure": {"cell": {"a": 14.534, "b": 3.915, "c": 7.684, "beta": 121.15}, "sites": [["Li", "4i", 0.1387, 0, 0.5492], ["Cu", "4i", 0.3173, 0, 0.0142], ["Pu", "2a", 0, 0, 0], ["Se", "4i", 0.2283, 0, 0.2182], ["Se", "4i", 0.4923, 0, 0.7264]], "relaxed_in": "r²SCAN", "starting_structure": "a calculated one from the Alexandria database"}, "ground_state": {"method": "r²SCAN", "program": "dft", "energy_above_hull_meV_per_atom": 21}, "notes_on_the_results": {"notes": ["By their coarse meshes of k-points, the list's energies can be several meV off.", "Spins are parallel out to 3.92 Å, and opposed in all of the Pu–Pu pairs at 7.53 Å and in none at 7.61 Å.", "This is the lowest state found from seven collinear starts. The list's distances and energies, per Pu, are from rougher runs with fewer k-points, on the structure relaxed from parallel spins. With the full k-points, and relaxed only where that promised a gain, this state lies 6.8 meV per Pu below parallel spins. Relaxing this order promised next to no gain, so its structure is the one to which the parallel start relaxed. The list leaves out further states, from +3.0 up."]}}